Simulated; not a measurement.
{"formula": "CsSm(CO3)2", "space_group": "C2/c", "property": "point defect", "of": {"defect": "Tm on Sm's site"}, "method": {"name": "HSE06 supercell at one k-point, with the atoms held where r²SCAN left them after a search in PBEsol, and corrected for its size, with the 4f electrons of Tm held in the core, as many as Tm³⁺ has", "program": "VASP 6.6.1, with our DFT code for the band gap and the permittivities, and pydefect 0.10.1 for the correction", "known_error": "This sort of defect wasn't checked systematically, but donors' levels deeper than 0.1 eV were 0.3 eV from measured ones on average, and anion vacancies' 0.5 eV; any level at which the 4f shell of Tm gains or loses an electron is missing, and so is any charge that needs one; it binds localised holes less deeply than our study in r²SCAN, by up to 2 eV in the widest gaps."}, "notes": ["Charges from +2 to −2 were calculated, in a supercell of 80 atoms whose images lie 9.5 Å apart. There, at one mean-value k-point, away from Γ, VASP relaxed 15 defect structures with PBEsol, and then, with r²SCAN, the best at each charge that the defect held. A relaxation stops, often at its first step in the second functional, once it is predicted to gain under 4 meV more in the first or 8 meV in the second, and that gain is counted. One that runs out of steps may have up to 50 meV left. The size correction (after Kumagai and Oba) uses a static permittivity of 7.7 to 8.0 by axis.", "An electron that might trap itself beside it wasn't sought.", "The remaining notes are on the crystal's structure and ground state.", "Sm is calculated as trivalent, with its 4f electrons held in the core, so their moment and levels are left out. Its PAW file is pslibrary's, regenerated with an added f projector that was set by agreement with VASP.", "Sm's empty 4f level may really lie below the conduction band, and narrow the gap.", "The gap in r²SCAN is usually too narrow, unless a real 4f level lies inside it."], "caution": "Some of these results are doubtful; see the notes after them.", "values": {"stable_charges": null, "transition_levels": null}, "structure": {"cell": {"a": 9.132, "b": 9.396, "c": 7.411, "beta": 111.13}, "sites": [["Cs", "4e", 0, 0.1, 0.25], ["Sm", "4e", 0, 0.5951, 0.25], ["C", "8f", 0.2207, 0.3739, 0.2401], ["O", "8f", 0.0855, 0.3811, 0.0971], ["O", "8f", 0.1779, 0.2202, 0.753], ["O", "8f", 0.2438, 0.4671, 0.3742]], "relaxed_in": "r²SCAN", "starting_structure": "a calculated one from the Alexandria database"}, "ground_state": {"method": "r²SCAN", "program": "our DFT code", "energy_above_hull_meV_per_atom": 13, "magnetic_order_without_4f_moments": "none"}, "notes_on_the_results": {"notes": ["VASP then ran HSE06 on two of the defect's structures and on the perfect cell, with the atoms held. Those are the states that were stable in r²SCAN or might become so, and the hybrid hasn't tested any other charge. The valence-band top is the perfect cell's highest level, moved by r²SCAN's step from its k-point to the true top, and the gap of 6.0 eV is HSE06's by our DFT code. The 4f electrons of Sm are held in the core, so any band edge, level or trapping that they would bring is left out.", "Its levels in HSE06 aren't settled, since the study in r²SCAN, with self-interaction taken out, traps a hole on it, and the hybrid binds it less than that study does, and by under 0.6 eV if at all, on a structure from that study.", "Counting from the valence-band top, the study from r²SCAN's energies, in the same gap, has (+1/0) at 1.15 eV. That study's energy at a charge of +1 isn't plain r²SCAN's, whose self-interaction tends to spread a carrier. The trapped hole's energy is taken from its orbital, as calculated in the same structure without that carrier.", "These further numbers aren't settled. By HSE06's own states, at +1 and 0, (+1/0) lies 0.17 eV above the valence-band top.", "The remaining notes are on the crystal's structure and ground state.", "The crystal lies 13 meV per atom above another structure of this formula, one built by analogy with a form of CsPrC₂O₆, in space group P-1."]}, "run_times": {"this_property": ["Our DFT code, r²SCAN single point (20 atoms, 36 k-points): 16 s on 4 vCPUs (Intel Xeon).", "Our DFT code, HSE06 single point with band energies (20 atoms, 18 k-points, bands at 1 k-point): 37 s on 16 vCPUs (AMD EPYC).", "Our DFT code, r²SCAN single point with band energies (20 atoms, 63 k-points, bands at 4 k-points): 33 s on 4 vCPUs (Intel Xeon).", "Our DFT code, r²SCAN DFPT Γ-point phonons, permittivity and Born charges with their ground state (20 atoms, 36 k-points): 3.6 min on 16 vCPUs (AMD EPYC).", "pydefect, finite-size charge corrections, 18 runs: 2 to 6 s each on 4 vCPUs, summing to 51 s.", "Its runs, timed or not, include those on the perfect crystal, and the semilocal search for the defect's structures."]}}